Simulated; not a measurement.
{"formula": "Mg2IrAu", "space_group": "Fm-3m", "property": "Mössbauer parameters", "of": {"nucleus": "193Ir"}, "method": {"name": "r²SCAN", "program": "dft", "known_error": "In our tests its isomer shifts missed 7 measured ones by 0.12 mm/s on average, of a range of 2.5, but none was in an alloy."}, "notes": ["The parameters are for atoms at rest. They are calculated with harder PAW data than usual. Velocities are for the γ ray of 73 keV.", "The isomer shift is against Ir metal, from the density at the nucleus by a straight line that is fitted to the measured shifts of 7 sites. So few sites make the known error itself unsure, and five of them are complex ions, which we calculated in salts of our own choice.", "The values leave out spin–orbit coupling."], "values": {"sites": {"Ir": {"isomer_shift_mm_per_s": 0.06, "quadrupole_splitting_mm_per_s": 0}}}, "structure": {"cell": {"a": 6.323}, "sites": [["Mg", "8c", 0.25, 0.25, 0.25], ["Ir", "4a", 0, 0, 0], ["Au", "4b", 0.5, 0.5, 0.5]], "relaxed_in": "r²SCAN", "starting_structure": "a calculated one from the Alexandria database"}, "ground_state": {"method": "r²SCAN", "program": "dft", "energy_above_hull_meV_per_atom": 56, "magnetic_order": "none"}, "notes_on_the_results": {"notes": ["By Löwdin's projections, Ir's d orbitals hold 8.72 electrons. These counts move charge from anions to cations, so they compare only between sites with like neighbours, and to about 0.03 electron.", "The remaining notes are on the crystal's structure and ground state.", "The crystal lies 56 meV per atom above another structure of this formula, one from Alexandria in space group P4/mmm."]}, "run_times": {"this_property": ["r²SCAN single point with electric field gradients, 2 runs (4 atoms, 800 eV cutoff): 26 s (18×18×18 k-mesh) and 60 s (25×25×25 k-mesh) on 4 vCPUs (Intel Xeon).", "r²SCAN single point (4 atoms, 15×15×15 k-mesh): 9 s on 4 vCPUs (Intel Xeon).", "Together these used 6.3 vCPU-minutes."]}}